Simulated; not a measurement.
{"formula": "Ba2RuO5", "space_group": "I4mm", "property": "piezoelectric response", "method": {"name": "r²SCAN, from the Berry phases and stresses of strained cells, the Born charges and the vibrations at Γ, at 0 K", "program": "dft", "known_error": "In our tests of r²SCAN on three crystals like wurtzite, d₃₃ was 2 to 20% from the measured one, and a soft crystal's coefficients, or those whose electrons' and atoms' parts largely cancel, can be much further off."}, "notes": ["The coefficients are the independent ones of one domain, in Voigt's notation, with x along a and y in the plane of a and b. e is for a held strain, and d for a free crystal. Both change sign in the inverted crystal."], "caution": "Some of these results are doubtful; see the notes after them.", "values": {"largest_longitudinal_e_C_per_m2": 1.11, "largest_longitudinal_d_pC_per_N": 15.4, "largest_shear_d_pC_per_N": 12.6, "size_of_hydrostatic_d_pC_per_N": 14.8, "largest_longitudinal_g_mV_m_per_N": 117, "largest_thickness_coupling_k2_percent": 12.8, "largest_shear_thickness_coupling_k2_percent": 4.1, "largest_clamped_film_e31f_C_per_m2": 0.05, "largest_harvesting_figure_GPa": 0.03, "e_C_per_m2": {"e15": -0.22, "e31": -0.45, "e33": -1.11}, "d_pC_per_N": {"d15": -12.6, "d31": 0.3, "d33": -15.4}, "elastic_constants_GPa": {"C11": 107, "C12": 46.1, "C13": 31.8, "C33": 73.5, "C44": 17.2, "C66": 21.3}}, "structure": {"cell": {"a": 6.156, "c": 7.36}, "sites": [["Ba", "4b", 0, 0.5, 0], ["Ru", "2a", 0, 0, 0.2005], ["O", "2a", 0, 0, 0.9704], ["O", "8c", 0.2062, 0.2062, 0.2802]], "relaxed_in": "r²SCAN", "starting_structure": "a calculated one from the Alexandria database"}, "ground_state": {"method": "r²SCAN", "program": "dft", "energy_above_hull_meV_per_atom": 106, "magnetic_order": "none"}, "notes_on_the_results": {"notes": ["The longitudinal e is largest in size along c, at −1.11 C/m². Of that, +0.49 comes from the electrons with the atoms held, and −1.60 from the atoms' shifts, to which the vibration at 107 cm⁻¹ (40% Ba, 37% Ru and 24% O, by kinetic energy) gives −1.45.", "A plate's most nearly longitudinal thickness vibration has a coupling k² of up to 12.8%, with the plate's normal along c. Along it, the static permittivity with the cell held is 12.9, and the stiffness against stretching is 73 GPa. A shear thickness vibration's k² is up to 4.1%, with the normal along (x, y, z) = (0.83, 0.00, 0.55). Its motion is along (x, y, z) = (−0.40, 0.00, 0.91), with an e of 0.32 C/m² in size and a stiffness at zero field of 25.1 GPa. The static permittivity along that normal is 11.0.", "In a film that its substrate holds in the plane, the transverse coefficient e₃₁,f, which is the charge on its faces for a stretch in the plane, is up to 0.05 C/m² in size, with the film's normal along any direction 60° from c. With that normal, e₃₁,f is −0.05 C/m² for a stretch along (x, y, z) = (−0.51, 0.00, 0.86) if the normal lies between x and z, against 0.00 for one across that. Of the −0.05, +0.24 comes from the electrons with the atoms held, and −0.29 from the atoms' shifts, to which the vibration at 107 cm⁻¹ (40% Ba, 37% Ru and 24% O, by kinetic energy) gives −0.40. The harvesting figure e₃₁,f²/ε is under 0.1 GPa.", "In size, the largest longitudinal d is 15.4 pC/N, along c. The largest voltage coefficient g of a plate with electrodes on its faces, which is d over the free crystal's permittivity, both along its normal, is 117 mV m/N, along c. The largest shear coefficient of any cut is 12.6 pC/N in size, with the field along any direction normal to c, and the shear in a plane that contains the field. The hydrostatic coefficient, which is the polarisation that an equal pressure on all sides gives, is 14.8 pC/N in size. For a field along the polar axis, in whichever sense gives the larger result, the least of the three principal strain coefficients is −0.3 pC/N. That is no further from zero than its error of 0.8 pC/N, so its sign isn't settled.", "The remaining notes are on the crystal's structure and ground state.", "Another structure of this formula, one from OQMD in space group P4/mmm, lies 34 meV per atom below the crystal.", "At its size, the gap in r²SCAN is typically 20 to 40% too narrow, by our tests, and can be under half the real one."]}, "run_times": {"this_property": ["r²SCAN DFPT Γ-point phonons, permittivity and Born charges with their ground state (8 atoms, 192 k-points, further k-points of its own for the field's response): 96 s on 4 vCPUs (Intel Xeon 6975P-C).", "r²SCAN single point with Berry-phase polarisation, 5 runs (8 atoms, 8×8×8 k-mesh): 27 to 56 s each on 4 vCPUs (AMD EPYC), summing to 3.2 min.", "Together these used 19 vCPU-minutes."]}}